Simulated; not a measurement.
{"material": "Pd5AlI2", "space_group": "I4/mmm (139)", "method": "Plane-wave PAW DFT in our DFT code, on a perfect, fully ordered crystal, which may really be disordered, or stable only at another pressure or temperature. The main method, r²SCAN, relaxed it at 0 K within its space group, and searched its primitive cell for a lower electronic or magnetic state. Its Fermi surface is in r²SCAN, PBEsol, LAK (the meta-GGA of Lebeda, Aschebrock and Kümmel), HSE06 and r²SCAN with spin–orbit coupling, all from that structure and any moments, with no further search. Spin–orbit coupling is left out unless it's named. The interpolated bands were cut into sheets at a row of energies, for a thermal mean at 295 K, and Chambers's formula was summed over the electrons' semiclassical orbits on them, without magnetic breakdown. Except in any section on phonons, the scattering isn't calculated. Every state is assumed to have either the same mean free path λ or the same relaxation time, whose size then cancels from the weak-field Hall coefficient.", "definitions": "The Hall tensor R is that of E = (R B) × J, and is negative for electrons. Its mean is a third of its trace. The Hall density is 1/|eR|, from that mean, and counts the carriers only for a single round pocket. ρλ is the resistivity times an equal path, and its mean is that of the mean conductivity. The Hall mobility is the size of the mean R over the mean resistivity, so in an anisotropic metal it mixes directions. It's left out where the anisotropy is extreme, or puts it above the mobility for every choice of axes. The ballistic conductance is per area of the named plane. x lies along a, y in the plane of a and b, and z at right angles to both.", "tests": "Our tests, as shares of a Hall tensor's largest component (or of 0.5e-10 m³/C, if that is more), for assumed scattering: in the main method, finer meshes and sheets moved about 4,000 metals' tensors at 0 K by a median 0.3%, about one in 100 by over 10%, and the worst by 56%. Our own sum over the triangles stands in for the orbits where the usual sheets failed, where ρλ differs over tenfold between directions, or where the tensors at 0 and 295 K lie very far apart. In PBEsol, VASP with BoltzTraP2 repeated 131 cells of up to 8 atoms within a median 2.5% for equal paths and 5% for equal times, though a tenth were over about 20% off, and the worst 73%. The finer settings moved the mean transverse magnetoresistance at 100 T nm by a median 0.3% of itself and up to 20%, where it's over 0.001%. HSE06's k-mesh is twice as coarse as the others', and neither it nor the phonons' meshes were tested.", "lab_check": "Our Hall coefficients missed their lab check, which was fixed beforehand for equal paths. In 15 nonmagnetic compounds at room temperature, two of them silicides and none an aluminide, the main method's differed from the measured ones by a median 59%, with one sign wrong, and 5 of 14 elements' signs were wrong too. For equal times the compounds' differed by 57%, with no sign wrong. With the phonons' own scattering they differed by 39%, with no sign wrong, in the 14 that gave a value. Most of the measurements are of films or were read off figures, and three doubtful ones were left out. Other studies of three of our worst misses, which we looked for only afterwards, differ from those used by up to tenfold and lie nearer to ours, so these figures may overstate our errors up to twofold.", "doubts": ["Dispersion may matter to its structure, and was left out, so any weakly bound layers or chains may lie too far apart.", "Some of these results are doubtful; see the notes after them."], "with_the_phonons'_scattering": "Its phonons weren't calculated, so its stability is unchecked too.", "Hall_coefficient_at_295_K_for_assumed_scattering_1e-10_m3_C": {"r²SCAN": {"equal_mean_free_paths": {"field along a": -3.23, "field along c": -4.48, "mean": -3.64}, "equal_relaxation_times": {"field along a": -1.37, "field along c": -10.4, "mean": -4.38}}, "PBEsol": {"equal_mean_free_paths": {"field along a": -5.26, "field along c": -3.3, "mean": -4.6}, "equal_relaxation_times": {"field along a": -7.6, "field along c": -13.9, "mean": -9.69}}, "LAK": {"equal_mean_free_paths": {"field along a": -3.19, "field along c": -4.06, "mean": -3.48}, "equal_relaxation_times": {"field along a": 2.4, "field along c": -2.9, "mean": 0.63}}, "HSE06": {"equal_mean_free_paths": {"field along a": -2.75, "field along c": -1.91, "mean": -2.47}, "equal_relaxation_times": {"field along a": 2.41, "field along c": 0.637, "mean": 1.82}}, "r²SCAN with spin–orbit coupling": {"equal_mean_free_paths": {"field along a": -1.49, "field along c": -5.07, "mean": -2.68}, "equal_relaxation_times": {"field along a": 0.907, "field along c": -15.6, "mean": -4.58}}}, "its_mean_for_equal_paths": {"sign": "All 5 methods with a value have it negative, though they share that assumption.", "range_across_methods_1e-10_m3_C": 2.13, "as_percent_of_their_mean_size": 63.0, "equal_times_give_the_opposite_sign_in": ["LAK", "HSE06"]}, "from_that_mean": {"r²SCAN": {"sign": "as of electrons", "Hall_density_1e22_per_cm3": 1.71, "Hall_density_per_atom": 0.364, "Hall_mobility_for_each_nm_of_path_cm2_V_s": 0.861}, "PBEsol": {"sign": "as of electrons", "Hall_density_1e22_per_cm3": 1.36, "Hall_density_per_atom": 0.288, "Hall_mobility_for_each_nm_of_path_cm2_V_s": 1.15}, "r²SCAN with spin–orbit coupling": {"sign": "as of electrons", "Hall_density_1e22_per_cm3": 2.33, "Hall_density_per_atom": 0.494, "Hall_mobility_for_each_nm_of_path_cm2_V_s": 0.616}}, "by_band_in_r²SCAN_for_equal_paths": {"about": "The bands near the Fermi level, upwards in energy, but for those with next to no part. Two that a screw axis sticks together on a face of the zone count as one.", "bands": [{"percent_of_the_conductivity": 16.9, "part_of_the_mean_Hall_coefficient_1e-10_m3_C": 4.91}, {"percent_of_the_conductivity": 78.2, "part_of_the_mean_Hall_coefficient_1e-10_m3_C": -6.78}, {"percent_of_the_conductivity": 4.9, "part_of_the_mean_Hall_coefficient_1e-10_m3_C": -1.77}]}, "magnetoresistance": {"about": "The rise of the resistivity in a field, in % and to no finer than 0.001, for equal paths. It depends only on the field times the path. A mean is over fields and currents along x, y and z. These values have no lab check.", "transverse_mean": {"r²SCAN": {"100 T nm": 1.0, "1000 T nm": 40.0}, "PBEsol": {"100 T nm": 1.5, "1000 T nm": 55.0}, "LAK": {"100 T nm": 0.87, "1000 T nm": 35.0}, "HSE06": {"100 T nm": 0.71, "1000 T nm": 33.0}, "r²SCAN with spin–orbit coupling": {"100 T nm": 1.0, "1000 T nm": 41.0}}, "longitudinal_mean": {"r²SCAN": {"100 T nm": 0.25, "1000 T nm": 8.1}, "PBEsol": {"100 T nm": 0.53, "1000 T nm": 12.0}, "LAK": {"100 T nm": 0.17, "1000 T nm": 6.7}, "HSE06": {"100 T nm": 0.14, "1000 T nm": 5.9}, "r²SCAN with spin–orbit coupling": {"100 T nm": 0.28, "1000 T nm": 8.7}}, "in_r²SCAN_at_100_T_nm": {"field along x": {"current along x": 0.11, "current along y": 0.16, "current along z": 1.8}, "field along y": {"current along x": 0.16, "current along y": 0.11, "current along z": 1.8}, "field along z": {"current along x": 1.1, "current along y": 1.1, "current along z": 0.53}}}, "Fermi_surface": {"r²SCAN": {"rho_lambda_1e-16_ohm_m2": {"along a": 30.1, "along c": 223.0, "mean": 42.3}, "mean_speed_1e5_m_s": 4.24, "ballistic_conductance_1e15_S_m2": {"(001)": 0.0634, "(100)": 0.19, "(110)": 0.237, "(101)": 0.187, "(111)": 0.234}}, "PBEsol": {"rho_lambda_1e-16_ohm_m2": {"along a": 29.3, "along c": 144.0, "mean": 39.9}, "mean_speed_1e5_m_s": 3.86, "ballistic_conductance_1e15_S_m2": {"(001)": 0.0773, "(100)": 0.201, "(110)": 0.243, "(101)": 0.199, "(111)": 0.241}}, "LAK": {"rho_lambda_1e-16_ohm_m2": {"along a": 30.4, "along c": 223.0, "mean": 42.7}, "mean_speed_1e5_m_s": 4.27, "ballistic_conductance_1e15_S_m2": {"(001)": 0.0648, "(100)": 0.186, "(110)": 0.236, "(101)": 0.184, "(111)": 0.233}}, "HSE06": {"rho_lambda_1e-16_ohm_m2": {"along a": 30.6, "along c": 297.0, "mean": 43.7}, "mean_speed_1e5_m_s": 5.42, "ballistic_conductance_1e15_S_m2": {"(001)": 0.0573, "(100)": 0.182, "(110)": 0.233, "(101)": 0.18, "(111)": 0.231}}, "r²SCAN with spin–orbit coupling": {"rho_lambda_1e-16_ohm_m2": {"along a": 31.0, "along c": 228.0, "mean": 43.5}, "mean_speed_1e5_m_s": 3.98, "ballistic_conductance_1e15_S_m2": {"(001)": 0.0611, "(100)": 0.186, "(110)": 0.229, "(101)": 0.183, "(111)": 0.227}}}, "at_0_K": {"Hall_coefficient_1e-10_m3_C": {"r²SCAN": {"equal_mean_free_paths": {"field along a": -3.58, "field along c": -4.95, "mean": -4.04}, "equal_relaxation_times": {"field along a": -1.01, "field along c": -10.5, "mean": -4.17}}, "LAK": {"equal_mean_free_paths": {"field along a": -3.21, "field along c": -4.97, "mean": -3.8}, "equal_relaxation_times": {"field along a": 2.46, "field along c": -3.29, "mean": 0.542}}, "HSE06": {"equal_mean_free_paths": {"field along a": -2.69, "field along c": 0.234, "mean": -1.71}, "equal_relaxation_times": {"field along a": 2.39, "field along c": 1.56, "mean": 2.11}}, "r²SCAN with spin–orbit coupling": {"equal_mean_free_paths": {"field along a": -2.67, "field along c": -5.35, "mean": -3.56}, "equal_relaxation_times": {"field along a": 0.521, "field along c": -15.1, "mean": -4.7}}}, "largest_change_of_a_component_with_finer_meshes_and_sheets_in_r²SCAN": {"equal_mean_free_paths": {"1e-10_m3_C": 0.005, "percent_of_the_largest_component": 0.1}, "equal_relaxation_times": {"1e-10_m3_C": 0.051, "percent_of_the_largest_component": 0.5}}}, "copper_calculated_likewise": {"Hall_coefficient_at_295_K_1e-10_m3_C": {"with_the_phonons'_scattering": {"r²SCAN": -0.399, "PBEsol": -0.389, "RPBE": -0.477}, "equal_mean_free_paths": {"r²SCAN": -0.357, "PBEsol": -0.358, "LAK": -0.35, "HSE06": -0.375}, "equal_relaxation_times": {"r²SCAN": -0.452, "PBEsol": -0.453, "LAK": -0.444, "HSE06": -0.472}}, "transverse_magnetoresistance_at_100_T_nm_percent": {"r²SCAN": 0.027, "PBEsol": 0.027, "LAK": 0.027, "HSE06": 0.028}}, "structure_in_r²SCAN": {"conventional_cell": {"lengths_A": [4.072, 4.072, 20.4827], "angles_deg": [90.0, 90.0, 90.0]}, "primitive_vectors_A": [[-2.036, 2.036, 10.2414], [2.036, -2.036, 10.2414], [2.036, 2.036, -10.2414]], "fractional_sites": [["Pd", 0.0, 0.0, 0.0], ["Pd", 0.5844, 0.0844, 0.5], ["Pd", 0.0844, 0.5844, 0.5], ["Pd", 0.4156, 0.9156, 0.5], ["Pd", 0.9156, 0.4156, 0.5], ["Al", 0.5, 0.5, 0.0], ["I", 0.1759, 0.1759, 0.0], ["I", 0.8241, 0.8241, 0.0]]}, "notes_on_the_results": {"doubts": ["In HSE06 the program warned of a possible lower state, with a gap or unpaired spins, though true metals can get that warning too. None was searched for.", "In r²SCAN its ρλ differs 7.4-fold between directions, so a polycrystal's Hall coefficient can lie far from this mean."]}, "run_times": ["r²SCAN relaxation of the crystal, with a search for lower electronic states, in our DFT code (8 atoms): 1,069 s on 32 vCPUs (AMD EPYC 9755).", "r²SCAN Fermi sheets at 295 K, with their orbits in a magnetic field, in our DFT code (8 atoms): 140 s on 16 vCPUs (Intel Xeon).", "r²SCAN Fermi sheets at 0 K, with their orbits in a magnetic field, in our DFT code, 2 runs (8 atoms): 68 to 128 s each on 16 vCPUs (AMD EPYC 9755, Intel Xeon).", "PBEsol Fermi sheets at 295 K, with their orbits in a magnetic field, in our DFT code (8 atoms): 76 s on 16 vCPUs (AMD EPYC).", "LAK Fermi sheets at 295 K, with their orbits in a magnetic field, in our DFT code (8 atoms): 115 s on 16 vCPUs (Intel Xeon).", "LAK Fermi sheets at 0 K, with their orbits in a magnetic field, in our DFT code (8 atoms): 150 s on 16 vCPUs (Intel Xeon).", "HSE06 Fermi sheets at 295 K, with their orbits in a magnetic field, in our DFT code (8 atoms): 424 s on 16 vCPUs (Intel Xeon).", "HSE06 Fermi sheets at 0 K, with their orbits in a magnetic field, in our DFT code (8 atoms): 393 s on 16 vCPUs (Intel Xeon).", "r²SCAN with spin–orbit coupling Fermi sheets at 295 K, with their orbits in a magnetic field, in our DFT code (8 atoms): 354 s on 16 vCPUs (Intel Xeon).", "r²SCAN with spin–orbit coupling Fermi sheets at 0 K, with their orbits in a magnetic field, in our DFT code (8 atoms): 389 s on 16 vCPUs (Intel Xeon)."]}